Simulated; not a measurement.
{"formula": "Sc2Rh5B2As", "space_group": "P4/mbm", "property": "orbital make-up of the electronic states", "method": {"name": "r²SCAN, with Löwdin's projections of the states", "program": "our DFT code", "known_error": "In our tests on 61 crystals, our DFT code and VASP agreed within 0.05 eV on a centre and 1 point on a share nine times in ten, but another choice of orbitals often changes a share by 10 to 60% of itself, and typically moves a centre by 0.1 eV, or by 0.3 for an early metal's d and 0.7 for a metal's p."}, "notes": ["Our DFT code projects the states on free atoms' orbitals, made orthogonal by Löwdin's method, and our own script averages over energy, so counts and shares are approximate.", "A shell's centre is the mean energy of the middle 80% of its filled states, over all its element's atoms, and its marks are the means around their 10% and 90% points. Its count includes its share of the bonds, so a formally empty shell has one too.", "Energies are from the Fermi level, and states are counted down to −12 eV, or −17 for Sc 3d, B 2p, As 4s and As 4p. A shell may have gaps between its marks, so its centre is a mean and needn't be a level. Weight in a distant band can pull a mark far out, and the centre too.", "Densities of states are of both spins, and are converged to about 5%, except beside narrow peaks and in dips. Those at the Fermi level are averaged over about 0.1 eV, so beside a steep edge they take in its tail.", "The rest of the states lies in shells that aren't named, such as most elements' outer s, or in no orbital, as between the atoms. Most metals' empty p shells aren't projected on, so their neighbours' counts and shares take in part of that weight.", "The d shell of Sc is wide enough to take in part of the neighbours' states, so its weight in the filled states and at the Fermi level can be too high."], "values": {"filled_shells": {"Sc 3d": {"electrons_per_atom": 1.7, "centre_eV": -3.22, "lower_mark_eV": -6.5, "upper_mark_eV": -0.9}, "Rh 4d": {"electrons_per_atom": 8.2, "centre_eV": -3.5, "lower_mark_eV": -5.9, "upper_mark_eV": -1.6}, "B 2p": {"electrons_per_atom": 2.5, "centre_eV": -4.7, "lower_mark_eV": -6.6, "upper_mark_eV": -1.7}, "As 4s": {"electrons_per_atom": 1.6, "centre_eV": -12.41, "lower_mark_eV": -13.6, "upper_mark_eV": -5.6}, "As 4p": {"electrons_per_atom": 3.5, "centre_eV": -5.06, "lower_mark_eV": -7.1, "upper_mark_eV": -1.6}}, "states_at_the_fermi_level_per_eV_per_atom": 0.24, "mean_states_per_eV_per_atom_in_ranges_from_the_fermi_level": {"−1.5 to 0 eV": 0.35, "−0.3 to 0 eV": 0.2, "0 to 0.3 eV": 0.38, "0 to 1.5 eV": 0.66}, "shares_at_the_fermi_level_percent": {"Rh 4d": 48, "Sc 3d": 20, "B 2p": 9, "As 4p": 7, "As 4s": 3, "the rest": 13}, "states_at_the_fermi_level_per_eV_per_atom_of_its_element": {"Sc 3d": 0.25, "Rh 4d": 0.23, "B 2p": 0.11, "As 4s": 0.067, "As 4p": 0.18}}, "structure": {"cell": {"a": 9.124, "c": 3.184}, "sites": [["Sc", "4g", 0.174, 0.674, 0], ["Rh", "2c", 0, 0.5, 0.5], ["Rh", "8j", 0.0724, 0.2161, 0.5], ["B", "4g", 0.3764, 0.8764, 0], ["As", "2a", 0, 0, 0]], "relaxed_in": "r²SCAN", "starting_structure": "a calculated one from the Alexandria database"}, "ground_state": {"method": "r²SCAN", "program": "our DFT code", "energy_above_hull_meV_per_atom": 0, "magnetic_order": "none"}, "notes_on_the_results": {"notes": ["Within 1.5 eV of the Fermi level the density of states, per eV and atom and averaged over about 0.1 eV, is highest (1.06) at +1.45 eV. Within 1.5 eV of the Fermi level it is lowest (0.19) at −0.25 eV."]}, "run_times": {"this_property": ["Our DFT code, r²SCAN single point with density of states (20 atoms, 176 k-points, 1,344-point k-mesh for the density of states): 46 s on 16 vCPUs (AMD EPYC)."]}}